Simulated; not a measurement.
{"series": "The ions of MBr2(CO)2, in the gas", "what_changes": "the central atom, M", "about": "These values are gathered from the members' own records, and the series may have further members that aren't given here. A pair of members is compared in the methods that have both. The methods disagree on it if two put it in opposite orders, each by more than any stated margin, and it's otherwise too close to tell if one is within that margin. Signs are counted likewise. A percentage is null where the mean size is within the margin. Agreement between methods doesn't show that they're right.", "quantities": [{"quantity": "the vertical ionisation energy, in eV", "methods_and_checks": ["Single points in PySCF, in a triple-zeta basis with diffuse functions (quadruple zeta for CCSD(T)), on ωB97X-D3(BJ) structures, with a shared spin–orbit shift and, unless the value is vertical, zero-point energy. A member may never have been made. The check that follows covers only the members that are marked as within it. On 24 measured vertical ionisation energies of transition metals' compounds (d⁰ and d¹⁰ halides and oxides, metallocenes and two carbonyls), ωB97M-V is off by a mean of 0.22 eV (2.3%), which passes the limit of 5% that was set beforehand, as do its trends."], "members": [{"member": "MoBr2(CO)2", "ωB97M-V": 8.59, "PBE0-D3(BJ)": 8.55, "r²SCAN-D4": 8.45, "B2GP-PLYP-D3(BJ)": 8.39, "CCSD(T)": 8.44}, {"member": "FeBr2(CO)2", "note": "ωB97M-V is 0.36 eV from CCSD(T) for this value, so the main value is unsure.", "ωB97M-V": 9.23, "PBE0-D3(BJ)": 8.95, "r²SCAN-D4": 8.74, "B2GP-PLYP-D3(BJ)": 8.99, "CCSD(T)": 8.87}, {"member": "RuBr2(CO)2", "ωB97M-V": 9.29, "PBE0-D3(BJ)": 9.08, "r²SCAN-D4": 8.95, "B2GP-PLYP-D3(BJ)": 9.04, "CCSD(T)": 9.19}, {"member": "PtBr2(CO)2", "ωB97M-V": 9.62, "PBE0-D3(BJ)": 9.41, "r²SCAN-D4": 9.34, "B2GP-PLYP-D3(BJ)": 9.52, "CCSD(T)": 9.61}], "agreement": {"margin": 0.05, "all methods": {"on_each_member's_sign": {"agree": 4, "disagree": 0}, "on_each_pair's_order": {"agree": 5, "disagree": 0, "too_close_to_tell": 1}}, "PBE0-D3(BJ) against ωB97M-V": {"on_each_member's_sign": {"agree": 4, "disagree": 0}, "on_each_pair's_order": {"agree": 6, "disagree": 0}, "mean_difference": -0.185, "mean_absolute_difference_as_percent_of_the_mean_size": 2.0, "mean_absolute_difference_in_changes_between_members_as_percent_of_their_mean_size": 22.9}, "r²SCAN-D4 against ωB97M-V": {"on_each_member's_sign": {"agree": 4, "disagree": 0}, "on_each_pair's_order": {"agree": 6, "disagree": 0}, "mean_difference": -0.312, "mean_absolute_difference_as_percent_of_the_mean_size": 3.4, "mean_absolute_difference_in_changes_between_members_as_percent_of_their_mean_size": 35.2}, "B2GP-PLYP-D3(BJ) against ωB97M-V": {"on_each_member's_sign": {"agree": 4, "disagree": 0}, "on_each_pair's_order": {"agree": 5, "disagree": 0, "too_close_to_tell": 1}, "mean_difference": -0.197, "mean_absolute_difference_as_percent_of_the_mean_size": 2.2, "mean_absolute_difference_in_changes_between_members_as_percent_of_their_mean_size": 15.6}, "CCSD(T) against ωB97M-V": {"on_each_member's_sign": {"agree": 4, "disagree": 0}, "on_each_pair's_order": {"agree": 6, "disagree": 0}, "mean_difference": -0.155, "mean_absolute_difference_as_percent_of_the_mean_size": 1.7, "mean_absolute_difference_in_changes_between_members_as_percent_of_their_mean_size": 34.9}}}, {"quantity": "the adiabatic ionisation energy, in eV", "methods_and_checks": ["Single points in PySCF, in a triple-zeta basis with diffuse functions (quadruple zeta for CCSD(T)), on ωB97X-D3(BJ) structures, with a shared spin–orbit shift and, unless the value is vertical, zero-point energy. A member may never have been made. Each ion has the lowest form that any start reached. Other isomers weren't searched for, and may lie lower. The check that follows covers only the members that are marked as within it. On 23 measured adiabatic ionisation energies of transition metals' compounds (small oxides, carbonyls, Cp compounds and three monofluorides), ωB97M-V is off by a mean of 0.22 eV (2.9%), which passes the limit of 5% that was set beforehand, as do its trends."], "members": [{"member": "MoBr2(CO)2", "ωB97M-V": 8.25, "PBE0-D3(BJ)": 8.35, "r²SCAN-D4": 8.34, "B2GP-PLYP-D3(BJ)": 8.19, "CCSD(T)": 8.23}, {"member": "FeBr2(CO)2", "note": "The methods disagree on the spin of FeBr2(CO)2⁺: the quartet is lower in r²SCAN-D4, by up to 0.11 eV. The relaxed FeBr2(CO)2⁺ is taken as the sextet in every method.", "ωB97M-V": 9.0, "PBE0-D3(BJ)": 8.79, "r²SCAN-D4": 8.61, "B2GP-PLYP-D3(BJ)": 8.78, "CCSD(T)": 8.7}, {"member": "RuBr2(CO)2", "note": "The quartet of RuBr2(CO)2⁺ lies too close to its doublet to be sure of its spin.", "ωB97M-V": 9.07, "PBE0-D3(BJ)": 8.98, "r²SCAN-D4": 8.95, "B2GP-PLYP-D3(BJ)": 8.99, "CCSD(T)": 9.08}, {"member": "PtBr2(CO)2", "ωB97M-V": 9.15, "PBE0-D3(BJ)": 9.09, "r²SCAN-D4": 9.16, "B2GP-PLYP-D3(BJ)": 9.19, "CCSD(T)": 9.24}], "agreement": {"margin": 0.05, "all methods": {"on_each_member's_sign": {"agree": 4, "disagree": 0}, "on_each_pair's_order": {"agree": 6, "disagree": 0}}, "PBE0-D3(BJ) against ωB97M-V": {"on_each_member's_sign": {"agree": 4, "disagree": 0}, "on_each_pair's_order": {"agree": 6, "disagree": 0}, "mean_difference": -0.065, "mean_absolute_difference_as_percent_of_the_mean_size": 1.3, "mean_absolute_difference_in_changes_between_members_as_percent_of_their_mean_size": 34.7}, "r²SCAN-D4 against ωB97M-V": {"on_each_member's_sign": {"agree": 4, "disagree": 0}, "on_each_pair's_order": {"agree": 6, "disagree": 0}, "mean_difference": -0.103, "mean_absolute_difference_as_percent_of_the_mean_size": 1.7, "mean_absolute_difference_in_changes_between_members_as_percent_of_their_mean_size": 56.7}, "B2GP-PLYP-D3(BJ) against ωB97M-V": {"on_each_member's_sign": {"agree": 4, "disagree": 0}, "on_each_pair's_order": {"agree": 6, "disagree": 0}, "mean_difference": -0.08, "mean_absolute_difference_as_percent_of_the_mean_size": 1.1, "mean_absolute_difference_in_changes_between_members_as_percent_of_their_mean_size": 28.9}, "CCSD(T) against ωB97M-V": {"on_each_member's_sign": {"agree": 4, "disagree": 0}, "on_each_pair's_order": {"agree": 6, "disagree": 0}, "mean_difference": -0.055, "mean_absolute_difference_as_percent_of_the_mean_size": 1.2, "mean_absolute_difference_in_changes_between_members_as_percent_of_their_mean_size": 43.3}}}, {"quantity": "the adiabatic electron affinity, in eV", "methods_and_checks": ["Single points in PySCF, in a triple-zeta basis with diffuse functions (quadruple zeta for CCSD(T)), on ωB97X-D3(BJ) structures, with a shared spin–orbit shift and, unless the value is vertical, zero-point energy. A member may never have been made. Each ion has the lowest form that any start reached. Other isomers weren't searched for, and may lie lower. The check that follows covers only the members that are marked as within it. On 36 measured adiabatic electron affinities of transition metals' compounds (mostly oxides and carbonyls, with only two halides), ωB97M-V is off by a mean of 0.20 eV (9.8%), which passes the limit of 12% that was set beforehand, as do its trends."], "members": [{"member": "MoBr2(CO)2", "ωB97M-V": 2.86, "PBE0-D3(BJ)": 2.91, "r²SCAN-D4": 2.91, "B2GP-PLYP-D3(BJ)": 3.12, "CCSD(T)": 3.06}, {"member": "FeBr2(CO)2", "note": "In the reference determinant of CCSD(T), FeBr2(CO)2⁻ is a mixture of spins (⟨S²⟩ is 4.10, against 3.75 for a pure quartet), which makes CCSD(T) and B2GP-PLYP-D3(BJ) less sure.", "ωB97M-V": 2.55, "PBE0-D3(BJ)": 2.75, "r²SCAN-D4": 3.11, "B2GP-PLYP-D3(BJ)": 2.5, "CCSD(T)": 2.69}, {"member": "RuBr2(CO)2", "ωB97M-V": 3.25, "PBE0-D3(BJ)": 3.17, "r²SCAN-D4": 3.12, "B2GP-PLYP-D3(BJ)": 3.25, "CCSD(T)": 3.25}, {"member": "PtBr2(CO)2", "ωB97M-V": 2.03, "PBE0-D3(BJ)": 2.02, "r²SCAN-D4": 2.06, "B2GP-PLYP-D3(BJ)": 1.94, "CCSD(T)": 1.92}], "agreement": {"margin": 0.05, "all methods": {"on_each_member's_sign": {"agree": 4, "disagree": 0}, "on_each_pair's_order": {"agree": 4, "disagree": 1, "too_close_to_tell": 1}}, "PBE0-D3(BJ) against ωB97M-V": {"on_each_member's_sign": {"agree": 4, "disagree": 0}, "on_each_pair's_order": {"agree": 6, "disagree": 0}, "mean_difference": 0.04, "mean_absolute_difference_as_percent_of_the_mean_size": 3.2, "mean_absolute_difference_in_changes_between_members_as_percent_of_their_mean_size": 22.7}, "r²SCAN-D4 against ωB97M-V": {"on_each_member's_sign": {"agree": 4, "disagree": 0}, "on_each_pair's_order": {"agree": 4, "disagree": 1, "too_close_to_tell": 1}, "mean_difference": 0.128, "mean_absolute_difference_as_percent_of_the_mean_size": 7.2, "mean_absolute_difference_in_changes_between_members_as_percent_of_their_mean_size": 52.6}, "B2GP-PLYP-D3(BJ) against ωB97M-V": {"on_each_member's_sign": {"agree": 4, "disagree": 0}, "on_each_pair's_order": {"agree": 6, "disagree": 0}, "mean_difference": 0.03, "mean_absolute_difference_as_percent_of_the_mean_size": 3.7, "mean_absolute_difference_in_changes_between_members_as_percent_of_their_mean_size": 27.7}, "CCSD(T) against ωB97M-V": {"on_each_member's_sign": {"agree": 4, "disagree": 0}, "on_each_pair's_order": {"agree": 6, "disagree": 0}, "mean_difference": 0.0575, "mean_absolute_difference_as_percent_of_the_mean_size": 4.2, "mean_absolute_difference_in_changes_between_members_as_percent_of_their_mean_size": 27.0}}}, {"quantity": "the peak of the total cross section for ionisation by electrons, in Å²", "methods_and_checks": ["The binary-encounter-Bethe (BEB) model, on PySCF's Hartree–Fock orbitals with its threshold moved to DFT's ionisation energy, or on G₀W₀'s levels from ωB97X-D3(BJ). Both have core potentials beyond Ne. On 1 measured peak cross section of a transition metal's compound, BEB on Hartree–Fock's levels is off by 0.30 Å² (2.0%), but that is too few to judge."], "members": [{"member": "MoBr2(CO)2", "BEB on Hartree–Fock's levels": 16.8, "BEB on G₀W₀'s levels": 19.7}, {"member": "FeBr2(CO)2", "BEB on Hartree–Fock's levels": 15.4, "BEB on G₀W₀'s levels": 17.3}, {"member": "RuBr2(CO)2", "BEB on Hartree–Fock's levels": 17.1, "BEB on G₀W₀'s levels": 19.6}, {"member": "PtBr2(CO)2", "BEB on Hartree–Fock's levels": 17.5, "BEB on G₀W₀'s levels": 20.4}], "agreement": {"BEB on G₀W₀'s levels against BEB on Hartree–Fock's levels": {"on_each_member's_sign": {"agree": 4, "disagree": 0}, "on_each_pair's_order": {"agree": 5, "disagree": 1}, "mean_difference": 2.55, "mean_absolute_difference_as_percent_of_the_mean_size": 15.3, "mean_absolute_difference_in_changes_between_members_as_percent_of_their_mean_size": 51.5}}}, {"quantity": "the mean static electronic polarisability, in Å³", "methods_and_checks": ["ωB97M-V without its VV10 term, in PySCF, with all electrons in x2c-TZVPPall and diffuse functions. The polarisability is the electronic part alone, from the dipole in small static fields. The check that follows covers only the members that are marked as within it. On 16 measured polarisabilities (of hydrides, halides, three metallocenes and OsO4), ωB97M-V is off by a mean of 0.31 Å³ (3.6%), which passes the limit of 6% that was set beforehand, as do its trends."], "members": [{"member": "MoBr2(CO)2", "ωB97M-V": 17.6}, {"member": "FeBr2(CO)2", "ωB97M-V": 15.3}, {"member": "RuBr2(CO)2", "ωB97M-V": 17.0}, {"member": "PtBr2(CO)2", "ωB97M-V": 16.3}]}]}